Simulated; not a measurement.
{"formula": "BaCr2PaO8", "space_group": "P-1", "property": "electric field gradients and quadrupole couplings", "method": {"name": "r²SCAN+U (U = 1 eV on Cr)", "program": "dft", "known_error": "In our tests on 74 crystals, none a known magnet or with a U, 83 quadrupole couplings lay typically 10% from the measured ones, but small ones can be far off, and in four salts with nearly degenerate d orbitals Fe's Mössbauer splittings were mostly 1.6 to 3 times too large."}, "notes": ["The gradients are for atoms at rest. Vzz is the tensor's principal value of largest size. A coupling is the size of eQVzz/h, for the isotope's tabulated quadrupole moment Q (Stone, IAEA, INDC(NDS)-0833, 2021). A site's number counts its element's sites in the structure's order.", "Spin–orbit coupling is left out, which can move the gradients at and beside Pa. In our tests it moved some heavy elements' by next to nothing, and Bi's in Bi₂Se₃ by over half.", "The gradients are those of the magnetic state, whose order, uneven filling of the orbitals or slight distortion can give a site a gradient or an asymmetry that the structure's symmetry forbids. Where it makes a site's atoms differ, the largest is given. An NQR line leaves out the hyperfine field of that order, which would split it.", "The remaining notes are on the crystal's structure and ground state.", "Few compounds of Pa have been made, so a missing competing phase is likelier than usual.", "r²SCAN+U can choose the wrong magnetic order, or give one to a crystal that really has none.", "With a U, an order of the d orbitals can distort a crystal far more than it really does."], "caution": "Some of these results are doubtful; see the notes after them.", "structure": {"cell": {"a": 5.692, "b": 9.333, "c": 9.466, "alpha": 63.25, "beta": 73.26, "gamma": 73.42}, "sites": [["Ba", "2i", 0.1854, 0.7182, 0.7782], ["Cr", "2i", 0.1431, 0.199, 0.5287], ["Cr", "2i", 0.394, 0.2919, 0.9637], ["Pa", "1a", 0, 0, 0], ["Pa", "1h", 0.5, 0.5, 0.5], ["O", "2i", 0.11, 0.0737, 0.7277], ["O", "2i", 0.1314, 0.6583, 0.5105], ["O", "2i", 0.1987, 0.1122, 0.4055], ["O", "2i", 0.2118, 0.1404, 0.0187], ["O", "2i", 0.2454, 0.4157, 0.0568], ["O", "2i", 0.2973, 0.8014, 0.9972], ["O", "2i", 0.379, 0.3082, 0.4775], ["O", "2i", 0.409, 0.4104, 0.7517]], "relaxed_in": "r²SCAN+U (U = 1 eV on Cr)", "starting_structure": "a calculated one from the Alexandria database"}, "values": {"sites": {"Ba": {"Vzz_1e21_V_per_m2": -5.9, "asymmetry": 0.4, "isotope": "137Ba", "quadrupole_coupling_size_MHz": 33.7, "highest_NQR_line_MHz": 17.3}, "Cr1": {"Vzz_1e21_V_per_m2": -7.18, "asymmetry": 0.45, "isotope": "53Cr", "quadrupole_coupling_size_MHz": 26.0, "highest_NQR_line_MHz": 13.5}, "Cr2": {"Vzz_1e21_V_per_m2": 3.51, "asymmetry": 0.06, "isotope": "53Cr", "quadrupole_coupling_size_MHz": 12.7, "highest_NQR_line_MHz": 6.36}, "Pa1": {"Vzz_1e21_V_per_m2": null}, "Pa2": {"Vzz_1e21_V_per_m2": null}, "O1": {"Vzz_1e21_V_per_m2": -3.72, "asymmetry": 0.9, "Vzz_axis": "at 88° to its shortest bond (to Cr)", "isotope": "17O", "quadrupole_coupling_size_MHz": 2.3, "highest_NQR_line_MHz": 0.619}, "O2": {"Vzz_1e21_V_per_m2": 5.39, "asymmetry": 0.67, "Vzz_axis": "towards a neighbouring Cr", "isotope": "17O", "quadrupole_coupling_size_MHz": 3.33, "highest_NQR_line_MHz": 0.932}, "O3": {"Vzz_1e21_V_per_m2": -4.1, "asymmetry": 0.04, "Vzz_axis": "at 89° to its shortest bond (to Cr)", "isotope": "17O", "quadrupole_coupling_size_MHz": 2.54, "highest_NQR_line_MHz": 0.762}, "O4": {"Vzz_1e21_V_per_m2": 4.21, "asymmetry": 0.32, "Vzz_axis": "towards a neighbouring Cr", "isotope": "17O", "quadrupole_coupling_size_MHz": 2.61, "highest_NQR_line_MHz": 0.767}, "O5": {"Vzz_1e21_V_per_m2": 3.23, "asymmetry": 0.32, "Vzz_axis": "towards a neighbouring Cr", "isotope": "17O", "quadrupole_coupling_size_MHz": 2.0, "highest_NQR_line_MHz": 0.588}, "O6": {"Vzz_1e21_V_per_m2": 3.9, "asymmetry": 0.39, "Vzz_axis": "towards a neighbouring Cr", "isotope": "17O", "quadrupole_coupling_size_MHz": 2.41, "highest_NQR_line_MHz": 0.704}, "O7": {"Vzz_1e21_V_per_m2": 5.06, "asymmetry": 0.51, "Vzz_axis": "towards a neighbouring Cr", "isotope": "17O", "quadrupole_coupling_size_MHz": 3.13, "highest_NQR_line_MHz": 0.898}, "O8": {"Vzz_1e21_V_per_m2": 4.25, "asymmetry": 0.33, "Vzz_axis": "towards a neighbouring Cr", "isotope": "17O", "quadrupole_coupling_size_MHz": 2.63, "highest_NQR_line_MHz": 0.772}}}, "ground_state": {"method": "r²SCAN+U", "program": "dft", "energy_above_hull_meV_per_atom": 196, "magnetic_order": "ferromagnetic"}, "notes_on_the_results": {"notes": ["In 10²¹ V/m², Vzz comes out as −49.4 (asymmetry 0.60) at Pa1 and −35.6 (asymmetry 0.25) at Pa2. That isn't given as a value, since the f shell may be partly filled, and this calculation can't be relied on for which of its orbitals are filled.", "By Löwdin's projections, O2's p orbital along the axis of Vzz holds 1.50 electrons, and the two across it 1.67 each on average; O7's p orbital along the axis of Vzz holds 1.51 electrons, and the two across it 1.67 each on average; O8's p orbital along the axis of Vzz holds 1.51 electrons, and the two across it 1.67 each on average. These counts move charge from anions to cations, so they compare only between sites with like neighbours, and to about 0.03 electron. In our tests an imbalance of under 0.2 electron followed the gradient poorly.", "Where the asymmetry is near 1, Vzz's sign and axis say little.", "The remaining notes are on the crystal's structure and ground state.", "The crystal's relaxation began in space group P-3m1 with 12 atoms in the primitive cell, and didn't keep that symmetry.", "The electrons with a U may settle in several states, and this is the lowest that a search found in this cell.", "In our tests on oxides of tetravalent or pentavalent Cr, so narrow a gap in r²SCAN with a U was typically a quarter of HSE06's. So it may be several times too narrow, though the only one that we could set against measurement was too wide."]}, "run_times": {"this_property": ["r²SCAN+U single point with electric field gradients (24 atoms, 240 k-points, spin-polarised): 2.3 min on 16 vCPUs (AMD EPYC).", "r²SCAN+U single point (24 atoms, 240 k-points, spin-polarised): 2.1 min on 16 vCPUs (AMD EPYC).", "Together these used 70 vCPU-minutes."]}}